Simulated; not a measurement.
{"material": "amorphous Nb₀.₉Hf₀.₁O₂.₁N₀.₂₃ on InAs", "family": "amorphous insulators on silicon, germanium and other cubic channels", "design": {"channel": "InAs", "host": "Nb", "guest": "Hf", "share": 0.1, "nitrogen": 0.1}, "what": "one cell of amorphous Nb₀.₉Hf₀.₁O₂.₁N₀.₂₃", "formula": "Hf3Nb27N7O63", "method": "Quenched from the melt with the learned potential PET-MAD, which also gave the vibrations, and relaxed with its cell in r²SCAN (our DFT code). The gap with vibrations is from one snapshot, so its difference from the gap at rest is noisy. A gap is at Γ. It passes over one filled level for every 20 anions, and up to as many empty ones that are spread over fewer than ten atoms. Our DFT code is version 0.2.0, and VASP is version 6.6.1, in our patched build r10. PET-MAD gives forces in two ways, as the gradient of its energy and by a quicker direct prediction, which needn't agree with it. This cell was quenched with the gradient, and the glasses in the method's own check against measurements with the direct forces. The optical permittivity is from r²SCAN in VASP.", "check_against_measurements": {"summary": "This method failed its check, against internal photoemission from one group on 12 channels and photoemission from seven groups on silicon. Between channels, a change in the insulator's conduction edge over the channel's valence edge was 0.68 eV off (root mean square), where 0.5 was allowed and predicting no change gives 0.70. A change of insulator was 0.69 eV off for electrons, against 0.64, and 0.87 for holes, against 0.92. Without silica, both were about twice as far off as predicting no change. Against internal photoemission, the conduction edges of insulators other than silica lay 0.5 eV too low on silicon, on average, and 0.5 eV too high on germanium. Barriers for holes were 0.7 eV too high on average, and Al₂O₃'s and HfO₂'s on silicon 0.9 to 2.3 eV too high. Nine of the alloy channels weren't compared, SiGe among them. The channel's gap, which the barrier for electrons subtracts, is unchecked, as are the density, the permittivity and the bonds.", "properties": {}}, "caveats": ["By our own rule, a cell is partly crystallised if its cations' strongest Bragg peak is over half a perfect crystal's. Glassy ones have 0.15 to 0.4 of it, and some lie between.", "The hybrid's gaps of these glasses can miss those of real films by about 2 eV either way. Silica's is 9.9 eV against a measured 8.9 (Afanas'ev and Stesmans, 2000)."], "quench_ps": 14.1, "partly_crystallised": false, "density_g_cm3": 4.328, "optical_permittivity_zz": 4.556, "gap_ev": {"r2scan": 2.969, "hse06": 3.877, "dielectric_dependent_pbe0": 4.384, "dielectric_dependent_pbe0_with_vibrations": 3.889}, "cations": {"Hf": {"anions_around": 5.667, "median_bond_angstrom": 2.08}, "Nb": {"anions_around": 5.296, "median_bond_angstrom": 1.934}}, "largest_force_left_ev_angstrom": 0.036, "structure_from_learned_potential": {"lattice_angstrom": [[11.669, 0.0, 0.0], [0.0, 11.669, 0.0], [0.0, 0.0, 11.669]], "sites_fractional": [["O", 0.8704, 0.8405, 0.7226], ["Nb", 0.9273, 0.6706, 0.4269], ["Nb", 0.1128, 0.5563, 0.6139], ["O", 0.8832, 0.8272, 0.0111], ["Nb", 0.4339, 0.6553, 0.3211], ["N", 0.9588, 0.2476, 0.9636], ["O", 0.2968, 0.7479, 0.9681], ["Nb", 0.2993, 0.27, 0.8945], ["O", 0.0309, 0.3071, 0.1664], ["O", 0.4111, 0.3161, 0.489], ["Nb", 0.9509, 0.1769, 0.0982], ["O", 0.2703, 0.8965, 0.2663], ["O", 0.2981, 0.2581, 0.0711], ["O", 0.4577, 0.092, 0.4813], ["O", 0.4755, 0.2959, 0.9204], ["Nb", 0.312, 0.7622, 0.6091], ["O", 0.9993, 0.8201, 0.411], ["O", 0.2043, 0.3604, 0.304], ["Nb", 0.6027, 0.0311, 0.8154], ["O", 0.2934, 0.9183, 0.4972], ["O", 0.4791, 0.074, 0.7366], ["Nb", 0.7114, 0.1729, 0.3145], ["O", 0.3433, 0.3057, 0.7444], ["O", 0.6178, 0.9062, 0.5279], ["O", 0.0948, 0.8964, 0.8457], ["N", 0.9676, 0.6163, 0.568], ["O", 0.3185, 0.1146, 0.2877], ["O", 0.4404, 0.3328, 0.2458], ["O", 0.055, 0.6788, 0.8671], ["Nb", 0.1186, 0.9608, 0.2086], ["O", 0.4519, 0.7297, 0.1729], ["Nb", 0.8268, 0.9011, 0.1388], ["O", 0.1566, 0.4955, 0.1366], ["O", 0.5584, 0.504, 0.5146], ["O", 0.7169, 0.3947, 0.9263], ["O", 0.728, 0.0312, 0.6839], ["Nb", 0.1168, 0.9008, 0.4832], ["O", 0.9635, 0.925, 0.2219], ["Nb", 0.1997, 0.7715, 0.8372], ["O", 0.0615, 0.1714, 0.7619], ["O", 0.1767, 0.5096, 0.4792], ["O", 0.7959, 0.8001, 0.489], ["O", 0.9282, 0.509, 0.0897], ["Nb", 0.7252, 0.8504, 0.6516], ["Nb", 0.6825, 0.8652, 0.3878], ["O", 0.2607, 0.1211, 0.875], ["O", 0.8087, 0.5719, 0.3688], ["Nb", 0.3818, 0.9972, 0.3841], ["Nb", 0.6021, 0.3237, 0.8329], ["O", 0.9545, 0.4464, 0.8931], ["Nb", 0.3111, 0.8001, 0.1245], ["O", 0.6289, 0.8693, 0.7836], ["O", 0.166, 0.3613, 0.9183], ["Nb", 0.4988, 0.3999, 0.3909], ["O", 0.5097, 0.9374, 0.3057], ["N", 0.8179, 0.6471, 0.8679], ["Nb", 0.9856, 0.3096, 0.7854], ["O", 0.6875, 0.6894, 0.6515], ["O", 0.0427, 0.5981, 0.3266], ["N", 0.2845, 0.8707, 0.7273], ["O", 0.5991, 0.732, 0.3448], ["O", 0.2656, 0.1144, 0.6288], ["Nb", 0.9217, 0.7641, 0.8622], ["Nb", 0.3035, 0.2639, 0.226], ["O", 0.0952, 0.0883, 0.1147], ["O", 0.6822, 0.1748, 0.8446], ["Hf", 0.1704, 0.0365, 0.7434], ["O", 0.0723, 0.4193, 0.6909], ["Nb", 0.0491, 0.4103, 0.0434], ["Nb", 0.1858, 0.5295, 0.2998], ["O", 0.3606, 0.512, 0.3585], ["Hf", 0.4094, 0.198, 0.6209], ["Nb", 0.8127, 0.5202, 0.9688], ["Nb", 0.7359, 0.1948, 0.6369], ["O", 0.6562, 0.8864, 0.1181], ["N", 0.8494, 0.2878, 0.7034], ["O", 0.5742, 0.4823, 0.7734], ["O", 0.5572, 0.5364, 0.2862], ["Nb", 0.5419, 0.9927, 0.1277], ["O", 0.0673, 0.9663, 0.6139], ["N", 0.5938, 0.2693, 0.6646], ["Nb", 0.5683, 0.5823, 0.6517], ["O", 0.1731, 0.7446, 0.519], ["N", 0.2188, 0.6562, 0.7091], ["O", 0.5557, 0.0318, 0.9705], ["O", 0.7922, 0.7787, 0.2586], ["Hf", 0.7042, 0.6227, 0.2496], ["O", 0.6292, 0.3102, 0.3571], ["O", 0.2684, 0.6679, 0.2513], ["O", 0.3909, 0.9391, 0.0917], ["O", 0.7417, 0.9991, 0.3128], ["O", 0.5893, 0.1284, 0.2011], ["O", 0.4447, 0.6732, 0.6721], ["O", 0.404, 0.7303, 0.455], ["O", 0.146, 0.8359, 0.1076], ["O", 0.1167, 0.0155, 0.3668], ["O", 0.7186, 0.5848, 0.0861], ["O", 0.7587, 0.1715, 0.4749], ["O", 0.8259, 0.2217, 0.2252], ["O", 0.8351, 0.05, 0.0786]]}, "structure_after_r2scan": {"lattice_angstrom": [[11.838, -0.058, 0.16], [-0.058, 11.769, -0.247], [0.16, -0.247, 11.435]], "sites_fractional": [["O", 0.8643, 0.8392, 0.7255], ["Nb", 0.9304, 0.6682, 0.4337], ["Nb", 0.1101, 0.5565, 0.623], ["O", 0.8862, 0.8229, 0.0086], ["Nb", 0.4378, 0.6504, 0.3152], ["N", 0.9578, 0.2457, 0.9655], ["O", 0.2991, 0.7405, 0.9606], ["Nb", 0.296, 0.2754, 0.8965], ["O", 0.0245, 0.309, 0.1758], ["O", 0.4066, 0.3163, 0.4877], ["Nb", 0.9521, 0.1773, 0.1023], ["O", 0.2717, 0.8919, 0.259], ["O", 0.2931, 0.261, 0.0744], ["O", 0.4608, 0.0944, 0.4731], ["O", 0.4664, 0.3035, 0.9242], ["Nb", 0.3115, 0.7657, 0.6039], ["O", 0.9954, 0.8181, 0.4154], ["O", 0.2075, 0.36, 0.3049], ["Nb", 0.5971, 0.0376, 0.8162], ["O", 0.2941, 0.9204, 0.4924], ["O", 0.4825, 0.0807, 0.7302], ["Nb", 0.7076, 0.1712, 0.3214], ["O", 0.3426, 0.31, 0.744], ["O", 0.6123, 0.9064, 0.5292], ["O", 0.0962, 0.9005, 0.8495], ["N", 0.9696, 0.6195, 0.5771], ["O", 0.3188, 0.1089, 0.2813], ["O", 0.4454, 0.3292, 0.2453], ["O", 0.0554, 0.6798, 0.85], ["Nb", 0.1229, 0.9607, 0.2004], ["O", 0.4527, 0.7147, 0.1633], ["Nb", 0.8321, 0.9003, 0.1426], ["O", 0.1535, 0.494, 0.1405], ["O", 0.5492, 0.5098, 0.5213], ["O", 0.7162, 0.397, 0.9113], ["O", 0.7307, 0.0284, 0.6848], ["Nb", 0.1174, 0.8981, 0.4805], ["O", 0.9714, 0.9154, 0.2183], ["Nb", 0.1985, 0.7771, 0.8379], ["O", 0.0679, 0.1719, 0.7604], ["O", 0.1749, 0.5111, 0.484], ["O", 0.7911, 0.804, 0.4891], ["O", 0.9215, 0.5058, 0.0967], ["Nb", 0.7249, 0.8562, 0.6518], ["Nb", 0.6792, 0.865, 0.3869], ["O", 0.2616, 0.1257, 0.8764], ["O", 0.8099, 0.5759, 0.3727], ["Nb", 0.3811, 0.9963, 0.3787], ["Nb", 0.5877, 0.3402, 0.8276], ["O", 0.957, 0.4436, 0.8962], ["Nb", 0.3165, 0.7907, 0.1214], ["O", 0.6202, 0.8769, 0.7835], ["O", 0.1621, 0.3615, 0.9225], ["Nb", 0.4999, 0.4005, 0.3949], ["O", 0.5092, 0.9304, 0.3007], ["N", 0.8209, 0.6386, 0.8629], ["Nb", 0.9905, 0.3065, 0.7855], ["O", 0.6832, 0.6941, 0.6556], ["O", 0.0459, 0.5943, 0.3341], ["N", 0.286, 0.8744, 0.7291], ["O", 0.5979, 0.7308, 0.339], ["O", 0.2708, 0.1116, 0.6291], ["Nb", 0.9201, 0.7581, 0.8549], ["Nb", 0.3085, 0.2609, 0.2301], ["O", 0.0938, 0.0893, 0.1158], ["O", 0.675, 0.1829, 0.8301], ["Hf", 0.173, 0.0362, 0.746], ["O", 0.0732, 0.4179, 0.6938], ["Nb", 0.0426, 0.4094, 0.0516], ["Nb", 0.1892, 0.5283, 0.3039], ["O", 0.3619, 0.5115, 0.3575], ["Hf", 0.4096, 0.1992, 0.6187], ["Nb", 0.8138, 0.5152, 0.9638], ["Nb", 0.7333, 0.1959, 0.6487], ["O", 0.6632, 0.8878, 0.1034], ["N", 0.8575, 0.2804, 0.6999], ["O", 0.5575, 0.4979, 0.7871], ["O", 0.5612, 0.532, 0.2881], ["Nb", 0.5482, 0.9866, 0.1264], ["O", 0.07, 0.9662, 0.6164], ["N", 0.5939, 0.2851, 0.6631], ["Nb", 0.5618, 0.5935, 0.6614], ["O", 0.1757, 0.748, 0.5121], ["N", 0.2226, 0.66, 0.7042], ["O", 0.554, 0.0489, 0.9761], ["O", 0.7885, 0.7775, 0.2531], ["Hf", 0.7081, 0.6191, 0.2517], ["O", 0.6289, 0.31, 0.3673], ["O", 0.2709, 0.6629, 0.2522], ["O", 0.4054, 0.921, 0.0847], ["O", 0.7419, 0.993, 0.3085], ["O", 0.5903, 0.1227, 0.2116], ["O", 0.4445, 0.6889, 0.6738], ["O", 0.4057, 0.7329, 0.4508], ["O", 0.1542, 0.8373, 0.0948], ["O", 0.1193, 0.0101, 0.3647], ["O", 0.7182, 0.5789, 0.0842], ["O", 0.748, 0.1609, 0.4821], ["O", 0.8248, 0.2192, 0.2346], ["O", 0.8431, 0.0469, 0.0853]]}, "run_times": ["r²SCAN and HSE06 on the channel's crystal in our DFT code (8 atoms): 52 s on 16 vCPUs (AMD EPYC).", "melt and quench of the insulator on the channel with PET-MAD, 10 runs (256 atoms): 662 to 1,524 s each on 16 vCPUs (AMD EPYC, Intel Xeon).", "r²SCAN relaxation of the stack in our DFT code, 10 runs (256 atoms): 535 to 1,210 s each on 16 vCPUs (AMD EPYC, Intel Xeon).", "melt, quench and vibrations of the glass with PET-MAD, on its energy's gradient, 6 runs (100 atoms): 3,061 to 3,128 s each on 4 vCPUs (AMD EPYC).", "r²SCAN relaxation of the glass in our DFT code, 5 runs (100 atoms): 207 to 1,436 s each on 16 vCPUs (AMD EPYC, Intel Xeon).", "levels of the glass in our DFT code, once with HSE06 and twice with dielectric-dependent PBE0, 5 runs (100 atoms): 250 to 544 s each on 16 vCPUs (AMD EPYC, Intel Xeon).", "r²SCAN relaxation of the glass in our DFT code, with no result: 332 s on 16 vCPUs (Intel Xeon)."]}